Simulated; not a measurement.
{"formula": "WNiPt6", "space_group": "I4/mmm", "property": "magnetic ground state among collinear orders", "method": {"name": "r²SCAN", "program": "dft", "known_error": "On metals of V to Ni other than oxides and halides in our tests, it told rightly whether a magnet has a net moment or is an antiferromagnet in 82 of 96, made strong magnets' net moments 14% too large on average, and gave moments to 13 of 22 that have no magnetic order. Its competing phases and elements may have used any of our builds. Put on one zero, their energies agreed within 0.13 meV per atom in nine of ten, but about one magnetic run in fifty ended in another state."}, "notes": ["The values leave out spin–orbit coupling."], "values": {"magnetic_order": "none", "kind_of_order_is_decided_in_this_method": true, "net_moment_μB_per_formula_unit": 0.0}, "structure": {"cell": {"a": 3.89, "c": 15.608}, "sites": [["W", "2a", 0, 0, 0], ["Ni", "2b", 0, 0, 0.5], ["Pt", "4e", 0, 0, 0.2531], ["Pt", "8g", 0, 0.5, 0.1156]], "relaxed_in": "r²SCAN", "starting_structure": "a calculated one from the Alexandria database"}, "ground_state": {"method": "r²SCAN", "program": "dft", "energy_above_hull_meV_per_atom": 38}, "notes_on_the_results": {"notes": ["No lower state came from starting with parallel or opposed spins."]}}